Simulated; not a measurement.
{"formula": "CdAlSbTe", "space_group": "R3m", "property": "Pockels effect", "method": {"name": "r²SCAN perturbation theory for χ⁽²⁾, the Raman tensors and the Born charges, and r²SCAN+rVV10 finite displacements for the vibrations at Γ, in a clamped cell at 0 K and at low optical frequency", "program": "The DFT code, with our own scripts for combining those by Veithen, Gonze and Ghosez's formula", "known_error": "In our tests on three crystals whose gaps in r²SCAN are under 1.5 eV, CdSe's r was 0.9 times the measured one, GaAs's 1.4 times, and CuCl's had the wrong sign."}, "notes": ["r is in Voigt's notation, with x along a and z along c. Symmetry gives the entries that aren't listed, and all change sign in the inverted crystal.", "Each largest value is over all polarisations of the light and directions of the field. The field's sense, which isn't given, is the one that makes r positive, and its parts' signs follow that.", "A field E changes the refractive index n by −n³rE/2.", "The values leave out spin–orbit coupling.", "The remaining notes are on the crystal's structure and ground state.", "The gap in r²SCAN+rVV10 is typically 20 to 30% too narrow, by our tests.", "With spin–orbit coupling a gap in r²SCAN+rVV10 is usually too narrow, so it needn't be nearer the real one than the gap without."], "values": {"largest_r_pm_per_V": 3.84, "largest_n3r_pm_per_V": 104, "largest_n3r_over_the_permittivity_along_the_field_pm_per_V": 9.22, "of_the_largest_r": {"light_polarised": "at θ = 67° from z and φ = −30° from x", "field": "at θ = 74° from z and φ = −30° from x", "electrons_part_pm_per_V": 3.86, "ions_part_pm_per_V": -0.02, "clamped_permittivity_along_the_field": 11.1, "vibrations_that_give_most": [{"frequency_cm-1": 305, "part_pm_per_V": -0.52, "kinetic_energy": "82% on Al and 18% on Sb"}, {"frequency_cm-1": 141, "part_pm_per_V": 0.33, "kinetic_energy": "51% on Te and 48% on Cd"}, {"frequency_cm-1": 37, "part_pm_per_V": 0.19, "kinetic_energy": "51% on Sb, 23% on Cd, 16% on Te and 11% on Al"}]}, "of_the_largest_n3r": {"light_polarised": "along c", "field": "along c", "refractive_index": 3.034, "r_pm_per_V": 3.73, "electrons_part_pm_per_V": 4.09, "ions_part_pm_per_V": -0.36, "vibrations_that_give_most": [{"frequency_cm-1": 166, "part_pm_per_V": -0.46, "kinetic_energy": "54% on Sb and 44% on Cd"}, {"frequency_cm-1": 132, "part_pm_per_V": 0.27, "kinetic_energy": "59% on Te, 27% on Cd and 12% on Sb"}]}, "r_pm_per_V": {"r33": -3.73, "r22": 2.52, "r51": 2.16, "r13": 1.92}, "electrons_parts_pm_per_V": {"r33": -4.09, "r22": 2.66, "r51": 1.99, "r13": 2.07}, "ions_parts_pm_per_V": {"r33": 0.36, "r22": -0.14, "r51": 0.17, "r13": -0.15}, "refractive_indices_for_light_polarised": {"across c": 2.973, "along c": 3.034}}, "structure": {"cell": {"a": 4.44, "c": 22.177}, "sites": [["Cd", "3a", 0, 0, 0], ["Al", "3a", 0, 0, 0.4946], ["Sb", "3a", 0, 0, 0.1249], ["Te", "3a", 0, 0, 0.614]], "relaxed_in": "r²SCAN+rVV10", "starting_structure": "a calculated one from the Materials Project"}, "ground_state": {"method": "r²SCAN+rVV10", "program": "dft", "energy_above_hull_meV_per_atom": 15, "magnetic_order": "none"}, "notes_on_the_results": {"notes": ["The electrons' response keeps r²SCAN's own gap, which is about 1.5 eV on its k-mesh, though a mesh can miss the band edges. The cell is clamped, as above its acoustic resonances, so the part that a piezoelectric strain adds is left out.", "The ratio of n³r to the clamped permittivity along the field is largest for about the same light and field as r."]}, "run_times": {"this_property": ["r²SCAN DFPT Raman tensors and χ⁽²⁾ with their ground state (4 atoms, 5×5×5 k-mesh, 12×12×12 k-mesh for the density and further k-points of its own for the field's response): 5.7 min on 16 vCPUs (AMD EPYC).", "r²SCAN+rVV10 finite-difference Γ-point phonons with their ground state (4 atoms, 196 k-points): 40 s on 4 vCPUs (Intel Xeon 6975P-C).", "r²SCAN DFPT permittivity and Born charges with their ground state (4 atoms, 196 k-points, 784-point k-mesh for the density and further k-points of its own for the field's response): 1.9 min on 4 vCPUs (Intel Xeon 6975P-C).", "Together these used 1.7 vCPU-hours."]}}